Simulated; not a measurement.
{"formula": "C13H17ClN4O3", "space_group": "P-1", "property": "spin–orbit splittings at the band edges", "method": {"name": "r²SCAN with spin–orbit coupling", "program": "dft", "known_error": "In our tests on 11 semiconductors with no atom heavier than tellurium, r²SCAN's split-off energies were typically 5% under the measured ones (in Carrier and Wei, arXiv:cond-mat/0403409), while its gaps are usually too narrow, and its spin splittings have had only one test against measurement (Sakano et al., arXiv:1205.3005)."}, "notes": ["The bands, and so the gap, were made self-consistent with spin–orbit coupling, with no atom moved.", "The crystal has an inversion, which with time reversal keeps every level twofold, so no band's spins are split.", "Coordinates of k are in the reciprocal axes of the conventional cell.", "The remaining notes are on the crystal's structure and ground state.", "In a crystal of molecules, the gap in r²SCAN+rVV10 was typically 35 to 45% narrower than by G₀W₀ in our tests."], "values": {"r²SCAN_gap_without_the_coupling_eV": 2.5, "r²SCAN_gap_with_the_coupling_eV": 2.5, "valence_top_at": "near k = (0.04, 0, 0.37)", "conduction_bottom_at": "near k = (0.25, 0.17, 0.42)", "valence_spin_splitting_meV": 0, "valence_spin_splitting_coefficient_α_eV_Å": 0, "conduction_spin_splitting_meV": 0, "conduction_spin_splitting_coefficient_α_eV_Å": 0}, "structure": {"cell": {"a": 6.994, "b": 9.888, "c": 9.857, "alpha": 84, "beta": 80.09, "gamma": 89.2}, "sites": [["C", "2i", 0.1434, 0.1016, 0.2544], ["C", "2i", 0.189, 0.7828, 0.3481], ["C", "2i", 0.2174, 0.6581, 0.4218], ["C", "2i", 0.2221, 0.8953, 0.4133], ["C", "2i", 0.2482, 0.0959, 0.4849], ["C", "2i", 0.2487, 0.4421, 0.9174], ["C", "2i", 0.2775, 0.8851, 0.546], ["C", "2i", 0.277, 0.6437, 0.5513], ["C", "2i", 0.2959, 0.3463, 0.0368], ["C", "2i", 0.3023, 0.1031, 0.1272], ["C", "2i", 0.3066, 0.7577, 0.6148], ["C", "2i", 0.3159, 0.2788, 0.7634], ["C", "2i", 0.3618, 0.1727, 0.8753], ["H", "2i", 0.0132, 0.0516, 0.2363], ["H", "2i", 0.1027, 0.2045, 0.2783], ["H", "2i", 0.0944, 0.4339, 0.911], ["H", "2i", 0.1034, 0.1954, 0.0123], ["H", "2i", 0.1481, 0.7883, 0.2463], ["H", "2i", 0.1618, 0.2747, 0.7546], ["H", "2i", 0.2086, 0.3703, 0.1339], ["H", "2i", 0.2429, 0.2055, 0.4812], ["H", "2i", 0.2785, 0.5469, 0.9328], ["H", "2i", 0.2969, 0.5433, 0.6018], ["H", "2i", 0.3106, 0.004, 0.0872], ["H", "2i", 0.3182, 0.0715, 0.8573], ["H", "2i", 0.345, 0.7491, 0.7173], ["H", "2i", 0.4034, 0.2592, 0.6649], ["H", "2i", 0.444, 0.1309, 0.1484], ["H", "2i", 0.4501, 0.3502, 0.0433], ["H", "2i", 0.5158, 0.1755, 0.8823], ["O", "2i", 0.1077, 0.5473, 0.2559], ["O", "2i", 0.2206, 0.4249, 0.4191], ["O", "2i", 0.3635, 0.4118, 0.7903], ["N", "2i", 0.1803, 0.5358, 0.3615], ["N", "2i", 0.2056, 0.0332, 0.377], ["N", "2i", 0.2543, 0.2032, 0.0138], ["N", "2i", 0.2916, 0.0123, 0.5878], ["Cl", "2i", 0.1819, 0.8121, 0.9789]], "relaxed_in": "r²SCAN+rVV10", "starting_structure": "a measured one from the Crystallography Open Database"}, "ground_state": {"method": "r²SCAN+rVV10", "program": "dft", "energy_above_hull_meV_per_atom": 287, "magnetic_order": "none"}, "notes_on_the_results": {"notes": ["Without the coupling, neither edge is a threefold level that lies clear of the other bands, so no split-off energy is given."]}, "run_times": {"this_property": ["r²SCAN single point, 2 runs (76 atoms): 14 s (18 k-points) and 15 s (60 k-points) on 16 vCPUs.", "r²SCAN single point with band energies, 3 runs (76 atoms, 18 k-points): from 31 s (bands at 45 k-points) to 46 s (bands at 95 k-points) on 16 vCPUs (Intel Xeon), summing to 1.9 min.", "r²SCAN+SOC single point with band energies (76 atoms, 18 k-points, with a search for the band edges over many further k-points): 60 s on 16 vCPUs (Intel Xeon).", "Together these used 54 vCPU-minutes."]}}